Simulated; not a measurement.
{"formula": "Ag5Au2Ge", "space_group": "Pbam", "property": "optical response and colour of a metal", "method": {"name": "r²SCAN", "program": "dft", "known_error": "In our tests on 21 metals, its reflectance near 633 nm missed the measured one by 4 percentage points in the median, but by 19 to 28 in copper, TiN and AuAl₂, and in an earlier test by 38 in VN."}, "notes": ["The spectrum is that of independent particles, without local fields or spin–orbit coupling. The free electrons' damping isn't calculated, but taken as 0.1 eV. The transitions between bands are smeared by 0.1 eV, and their lifetimes, which would smooth peaks and dips, are left out.", "A reflectance is a flat surface's at normal incidence, and the colour is that of its mirror reflection in daylight. They and ε are means over polarisations. The film is free-standing and has that mean ε, and the sunlight is AM1.5G. The sphere is far smaller than the wavelength, and a value for a range is a mean over photon energy.", "r²SCAN puts the filled d bands of Ag and Au too high, so any transitions from them begin too low, in a true metal by some tenths of an eV.", "The lowest plasmon is taken as the first energy at which ε₁ rises through zero with an ε₂ under 2, or under 5 if that zero is sharp."], "values": {"unscreened_plasma_energy_of_free_electrons_eV": 5.87, "least_unscreened_plasma_energy_over_polarisations_eV": 5.55, "polarisation_of_plasmon_and_onset": "along c", "lowest_plasmon_eV": null, "interband_onset_eV": null, "reflectance_percent": {"450 nm": 68, "550 nm": 74, "633 nm": 75, "650 nm": 76}, "permittivity_at_633_nm": {"ε1": -16, "ε2": 14}, "interband_ε2": {"0.5 eV": 114, "0.75 eV": 68, "1 eV": 44, "1.25 eV": 28, "1.5 eV": 21, "2 eV": 13, "3 eV": 5.8, "5 eV": 4.6}, "plasmonic_quality_−ε1/ε2_at_633_nm": 1.2, "colour_CIELAB": {"L*": 89, "a*": -1, "b*": 5, "C*": 5}, "sunlight_absorbed_by_an_opaque_piece_percent": 23, "daylight_through_a_10_nm_film_percent": 29, "width_of_hyperbolic_range_eV": 0.0, "absorption_of_a_small_sphere_in_water_um2_per_um3": {"400 to 700 nm": 22, "700 to 1350 nm": 2.6}, "mean_interband_ε2_from_800_to_2500_nm": 49}, "structure": {"cell": {"a": 5.811, "b": 11.662, "c": 4.1}, "sites": [["Ag", "2a", 0, 0, 0], ["Ag", "4g", 0.0275, 0.2512, 0], ["Ag", "4h", 0.2261, 0.8708, 0.5], ["Au", "4h", 0.2286, 0.6206, 0.5], ["Ge", "2c", 0, 0.5, 0]], "relaxed_in": "r²SCAN", "starting_structure": "a calculated one from the Alexandria database"}, "ground_state": {"method": "r²SCAN", "program": "dft", "energy_above_hull_meV_per_atom": 78, "magnetic_order": "none"}, "notes_on_the_results": {"notes": ["The free electrons' plasma energy is 5.87 eV (5.7 along a, 5.5 along b and 6.3 along c). The plasmon is given for light polarised along c, where the crystal conducts best. That polarisation's ε₁ first rises through zero at 7.80 eV, but with an ε₂ of 2.4 that is too damped to count as a plasmon. With such a loss a zero counts only if its width is under a fifth of its energy, and this one's width is 4.61 eV. That polarisation has no plasmon up to 23 eV.", "For light polarised along c, the ε₂ of the transitions between bands is already over 1 at 0.3 eV, the lowest energy that is looked at, so no onset is given.", "At 633 nm, depending on the polarisation, it reflects 73% along a, 73% along b and 79% along c, a contrast of 5 points by the unrounded values.", "The absorption of a small sphere of it in water has no strong, clear peak between 0.5 and 5 eV, but rises to 95 μm² per μm³ by 5 eV. The sphere's plasmon needs ε₁ near −3.5 and a small ε₂.", "From 7.68 eV to 7.80 eV, ε₁ is negative for one polarisation and positive for another. But to count as hyperbolic it has to be larger in size than ε₂ in both, and no such range is 0.05 eV wide. Within that stretch it comes nearest at 7.77 eV, where ε is 0.01 + 2.6i along a, 0.02 + 2.6i along b and −0.03 + 2.4i along c."]}, "run_times": {"this_property": ["r²SCAN single point with independent-particle optics (16 atoms, 216 k-points, 108-point k-mesh for the optics, 232 bands, k·p interpolation between the k-points): 5.0 min on 4 vCPUs (Intel Xeon)."]}}